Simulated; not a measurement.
{"formula": "Cs4HClF2", "space_group": "P2/m", "property": "electric field gradients and quadrupole couplings", "method": {"name": "r²SCAN+rVV10", "program": "dft", "known_error": "In our tests on 74 crystals, 83 quadrupole couplings of various elements lay typically 10% from the measured ones, and within 25% four times in five, though small ones can be far off."}, "notes": ["The gradients are for atoms at rest. Vzz is the tensor's principal value of largest size. A coupling is the size of eQVzz/h, for the isotope's tabulated quadrupole moment Q (Stone, IAEA, INDC(NDS)-0833, 2021). A site's number counts its element's sites in the structure's order.", "Our tests had no ²H.", "The remaining notes are on the crystal's structure and ground state.", "The gap in r²SCAN+rVV10 is typically 20 to 30% too narrow, by our tests."], "caution": "Some of these results are doubtful; see the notes after them.", "values": {"sites": {"Cs1": {"Vzz_1e21_V_per_m2": 2.82, "asymmetry": 0.03, "isotope": "133Cs", "quadrupole_coupling_size_MHz": 0.234, "highest_NQR_line_MHz": 0.05}, "Cs2": {"Vzz_1e21_V_per_m2": -2.68, "asymmetry": 0.55, "isotope": "133Cs", "quadrupole_coupling_size_MHz": 0.223, "highest_NQR_line_MHz": 0.046}, "H": {"Vzz_1e21_V_per_m2": 0.024, "asymmetry": 0.45, "isotope": "2H", "quadrupole_coupling_size_MHz": 0.0017, "highest_NQR_line_MHz": 0.0014}, "Cl": {"Vzz_1e21_V_per_m2": 0.44, "asymmetry": 0.22, "Vzz_axis": "at 60° to its shortest bond (to Cs)", "isotope": "35Cl", "quadrupole_coupling_size_MHz": 0.861, "highest_NQR_line_MHz": 0.434}, "F1": {"Vzz_1e21_V_per_m2": -0.015, "asymmetry": 0.83}, "F2": {"Vzz_1e21_V_per_m2": -0.113, "asymmetry": 0.75}}}, "structure": {"cell": {"a": 7.669, "b": 4.409, "c": 7.815, "beta": 109.01}, "sites": [["Cs", "2m", 0.2284, 0, 0.7147], ["Cs", "2n", 0.2487, 0.5, 0.2766], ["H", "1a", 0, 0, 0], ["Cl", "1e", 0.5, 0.5, 0], ["F", "1f", 0, 0.5, 0.5], ["F", "1g", 0.5, 0, 0.5]], "relaxed_in": "r²SCAN+rVV10", "starting_structure": "a calculated one from the Alexandria database"}, "ground_state": {"method": "r²SCAN+rVV10", "program": "dft", "energy_above_hull_meV_per_atom": 37, "magnetic_order": "none"}, "notes_on_the_results": {"notes": ["By Löwdin's projections, Cl's p orbital along the axis of Vzz holds 1.80 electrons, and the two across it 1.82 each on average. These counts move charge from anions to cations, so they compare only between sites with like neighbours, and to about 0.03 electron. In our tests an imbalance of under 0.2 electron followed the gradient poorly.", "Where the asymmetry is near 1, Vzz's sign and axis say little."]}, "run_times": {"this_property": ["r²SCAN+rVV10 single point with electric field gradients (8 atoms, 144 k-points): 25 s on 4 vCPUs (Intel Xeon).", "r²SCAN+rVV10 single point (8 atoms, 144 k-points): 33 s on 4 vCPUs (Intel Xeon).", "Together these used 3.9 vCPU-minutes."]}}